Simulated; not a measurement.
{"formula": "Tl3Np2VSe6", "space_group": "C2/m", "property": "relaxed structure and formation energy", "method": {"name": "r²SCAN+rVV10", "program": "dft", "known_error": "On compounds of Pa to Cm in our tests, with or without rVV10, it missed over 50 measured formation enthalpies by 0.07 to 0.08 eV per atom and 147 volumes by 2.2% on average."}, "notes": ["A learned potential took the relaxation's first steps, and DFT finished it. No distortion of lower symmetry was looked for, except any that an order of spins or orbitals brings, so the crystal may be unstable against one.", "The values with spin–orbit coupling rest on a further run, with no atom moved and the spins started along c. All the others leave it out. With Pa to Cm we haven't tested the coupling's effect on the formation energy against measurement, and it can differ much between functionals and between programs.", "The hull is built from a list of measured and predicted phases of these elements, in the same method. Most of those were relaxed by a learned potential and then loosely by DFT, which in a few left the potential's cell as it was.", "In our tests the cohesive energies of 22 transition metals missed by 0.4 eV per atom on average, and a compound carries its elements' errors in proportion.", "In our tests the cohesive energies of Th to Cm missed by up to 1 eV per atom.", "Without spin–orbit coupling, which lowers free atoms of Tl, Pb, Bi and Po, the cohesive energy is too high.", "A label such as Tl1 counts that element's sites, in the structure's order.", "Our list of phases has no other structure of this formula, so none was compared.", "A partly filled 5f shell has several states in r²SCAN, and a calculation can end in one that is up to 0.1 eV per atom above the lowest, with another gap and another ranking of the magnetic orders.", "The moments on neptunium are the spins alone, without the orbital moment, which opposes the spin and is usually as large or larger. The real moments on neptunium, and their order, may be quite different, or they may vanish.", "Neptunium has no stable isotope, so this crystal is radioactive.", "Its two gaps alone don't show whether spin–orbit coupling has inverted the bands.", "r²SCAN+rVV10 can give a metal moments that are too large, or that the real one lacks, and can choose the wrong order."], "caution": "Some of these results are doubtful; see the notes after them.", "structure": {"cell": {"a": 7.093, "b": 12.165, "c": 8.039, "beta": 106.63}, "sites": [["Tl", "2a", 0, 0, 0], ["Tl", "4g", 0, 0.3282, 0], ["Np", "4h", 0, 0.1669, 0.5], ["V", "2d", 0, 0.5, 0.5], ["Se", "4i", 0.255, 0, 0.7065], ["Se", "8j", 0.2244, 0.343, 0.7005]], "relaxed_in": "r²SCAN+rVV10", "before_relaxation": {"source": "a calculated one from the Alexandria database", "space_group": "C2/m", "cell": {"a": 7.012, "b": 12.116, "c": 8.171, "beta": 106.62}, "sites": [["Tl", "2a", 0, 0, 0], ["Tl", "4g", 0, 0.3267, 0], ["Np", "4h", 0, 0.1657, 0.5], ["V", "2d", 0, 0.5, 0.5], ["Se", "4i", 0.2541, 0, 0.702], ["Se", "8j", 0.2216, 0.3435, 0.6958]]}}, "values": {"formation_energy_eV_per_atom": -1.151, "energy_above_hull_meV_per_atom": 33, "cohesive_energy_eV_per_atom": 4.32, "band_gap_eV": 0.0, "states_at_fermi_level_per_eV_per_atom": 0.18, "unenhanced_sommerfeld_coefficient_mJ_per_K2_per_mol_of_atoms": 0.43, "density_g_per_cm3": 8.06, "volume_Å3_per_atom": 27.69, "magnetic_order": "ferromagnetic", "kind_of_order_is_decided_in_this_method": false, "net_moment_μB_per_formula_unit": 10.0, "formation_energy_with_spin_orbit_eV_per_atom": -1.089, "band_gap_with_spin_orbit_eV": 0.06, "dimensions_of_bonding": 3, "is_polar": false, "nearest_neighbours_Å": {"V–Se": 2.7, "Np–Se": 2.87, "Tl–Se": 3.25}, "neighbours": {"Tl1": "6 Se (4 at 3.25 and 2 at 3.36 Å) [TlSe₆ octahedron, angles 72 to 108°]", "Tl2": "6 Se (2 at 3.25, 2 at 3.26 and 2 at 3.36 Å) [TlSe₆ octahedron, angles 73 to 105°]", "Np": "6 Se (4 at 2.87 and 2 at 2.90 Å) [NpSe₆ octahedron, angles 83 to 94°]", "V": "6 Se (4 at 2.70 and 2 at 2.72 Å) [VSe₆ octahedron]", "Se1": "1 V at 2.72 Å, 2 Np at 2.90 Å and 3 Tl (2 at 3.26 and 1 at 3.36 Å)", "Se2": "1 V at 2.70 Å, 2 Np at 2.87 Å and 3 Tl (2 at 3.25 and 1 at 3.36 Å)"}, "shortest_distances_of_other_pairs_Å": {"Tl–Tl": 3.99}, "lowest_mixture_of_other_formulas": [{"formula": "TlNpSe2", "space_group": "R-3m", "share_of_atoms": 0.556, "formation_energy_eV_per_atom": -1.367, "structure_is_from": "OQMD"}, {"formula": "Tl4NpSe4", "space_group": "C2/m", "share_of_atoms": 0.25, "formation_energy_eV_per_atom": -0.881, "structure_is_from": "Alexandria"}, {"formula": "V3Se4", "space_group": "C2/m", "share_of_atoms": 0.194, "formation_energy_eV_per_atom": -1.055, "structure_is_from": "the Materials Project"}], "energy_above_that_mixture_meV_per_atom": 33}, "notes_on_the_results": {"notes": ["The states at the Fermi level are averaged over about 0.1 eV. Its bands overlap so little that this average may be what gives it most of them, so they and the Sommerfeld coefficient are only rough.", "Through its 6 Se, each Tl shares edges with 6 Tl, 4 Np and 2 V, and corners with 4 Np and 2 V. Through its 6 Se, Np shares edges with 6 Tl, 3 Np and 3 V, and corners with 6 Tl. Through its 6 Se, V shares edges with 6 Tl and 6 Np, and corners with 6 Tl.", "The formation energy is relative to hcp Tl, α-Np, bcc V and trigonal Se.", "The magnetic order is undecided, since the lowest states are too close to rank with confidence.", "It has no gap, as the valence and conduction bands overlap, by at least 0.07 eV. r²SCAN puts the filled 5f levels of neptunium too high and the empty ones too low, which can close a gap, and then makes its magnetic order unreliable.", "Its bands, in r²SCAN+rVV10, touch or overlap only slightly, and that functional can close a real gap."]}, "run_times": {"relaxation_and_ground_state": ["The learned potential PET-OMat, first guess at the structure, which DFT may not use (12 atoms): 9 s on 4 vCPUs (AMD EPYC).", "r²SCAN+rVV10 single point (12 atoms, 30 k-points, spin-polarised): 2.6 min on 4 vCPUs (Intel Xeon).", "r²SCAN+rVV10 single point, 18 runs (spin-polarised, light settings): from 20 s (12 atoms, 96 k-points) to 17 min (24 atoms, 48 k-points) on 16 vCPUs, summing to 42 min.", "r²SCAN+rVV10 relaxation, 8 runs (spin-polarised): from 2.1 min (12 atoms, 108 k-points, 4 steps) to 51 min (48 atoms, 72 k-points, 2 steps) on 16 vCPUs, summing to 1.7 h.", "r²SCAN+rVV10 single point with band energies, 5 runs (12 atoms, 288 k-points, spin-polarised): from 3.1 min (bands at 15 k-points) to 5.8 min (bands at 219 k-points) on 16 vCPUs (Intel Xeon), summing to 22 min.", "r²SCAN+rVV10 single point with density of states (12 atoms, 63 k-points, 504-point k-mesh for the density of states, spin-polarised): 2.1 min on 16 vCPUs (Intel Xeon).", "r²SCAN+rVV10+SOC single point with density of states (12 atoms, 63 k-points, 504-point k-mesh for the density of states): 20 min on 16 vCPUs (Intel Xeon).", "r²SCAN+rVV10+SOC single point with band energies, 2 runs (12 atoms, 63 k-points): 8.8 min (with a search for the band edges over many further k-points) and 10 min (bands at 19 k-points) on 16 vCPUs.", "Together these used 56 vCPU-hours."]}}